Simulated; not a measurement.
{"formula": "Sc4Au5Zn", "space_group": "P4/mmm", "property": "electric field gradients and quadrupole couplings", "method": {"name": "r²SCAN", "program": "dft", "known_error": "These runs use's own PAW data, which differ from the ground state's."}, "notes": ["The gradients are for atoms at rest. Vzz is the tensor's principal value of largest size. A coupling is the size of eQVzz/h, for the isotope's tabulated quadrupole moment Q (Stone, IAEA, INDC(NDS)-0833, 2021). A site's number counts its element's sites in the structure's order.", "Spin–orbit coupling is left out, which can move the gradients at and beside Au. In our tests it moved some heavy elements' by next to nothing, and Bi's in Bi₂Se₃ by over half."], "caution": "Some of these results are doubtful; see the notes after them.", "values": {"sites": {"Sc1": {"Vzz_1e21_V_per_m2": -0.08, "asymmetry": 0.0, "isotope": "45Sc", "quadrupole_coupling_size_MHz": 0.428, "highest_NQR_line_MHz": 0.092}, "Sc2": {"Vzz_1e21_V_per_m2": -0.34, "asymmetry": 0.0, "isotope": "45Sc", "quadrupole_coupling_size_MHz": 1.79, "highest_NQR_line_MHz": 0.383}, "Au1": {"Vzz_1e21_V_per_m2": -0.85, "asymmetry": 0.0, "Vzz_axis": "along c", "isotope": "197Au", "quadrupole_coupling_size_MHz": 11.3, "highest_NQR_line_MHz": 5.63}, "Au2": {"Vzz_1e21_V_per_m2": 3.36, "asymmetry": 0.0, "Vzz_axis": "along c", "isotope": "197Au", "quadrupole_coupling_size_MHz": 44.5, "highest_NQR_line_MHz": 22.3}, "Au3": {"Vzz_1e21_V_per_m2": -8.75, "asymmetry": 0.0, "Vzz_axis": "along c (towards a neighbouring Au)", "isotope": "197Au", "quadrupole_coupling_size_MHz": 116, "highest_NQR_line_MHz": 57.9}, "Zn": {"Vzz_1e21_V_per_m2": -1.76, "asymmetry": 0.0, "isotope": "67Zn", "quadrupole_coupling_size_MHz": 5.18, "highest_NQR_line_MHz": 1.56}}}, "structure": {"cell": {"a": 3.361, "c": 16.492}, "sites": [["Sc", "2g", 0, 0, 0.1031], ["Sc", "2g", 0, 0, 0.3115], ["Au", "1c", 0.5, 0.5, 0], ["Au", "2h", 0.5, 0.5, 0.2053], ["Au", "2h", 0.5, 0.5, 0.4092], ["Zn", "1b", 0, 0, 0.5]], "relaxed_in": "r²SCAN", "starting_structure": "a calculated one from the Alexandria database"}, "ground_state": {"method": "r²SCAN", "program": "dft", "energy_above_hull_meV_per_atom": 53, "magnetic_order": "none"}, "notes_on_the_results": {"notes": ["At Au1, a coarser mesh of k-points changes the gradient by 9%.", "By Löwdin's projections in the DFT code, Au1's d orbitals hold 9.60 electrons, and dxy + dx²−y² − (dxz + dyz)/2 − dz² is 0.00, with z along the axis of Vzz; Au2's d orbitals hold 9.61 electrons, and dxy + dx²−y² − (dxz + dyz)/2 − dz² is −0.01, with z along the axis of Vzz; Au3's d orbitals hold 9.67 electrons, and dxy + dx²−y² − (dxz + dyz)/2 − dz² is 0.00, with z along the axis of Vzz. These counts move charge from anions to cations, so they compare only between sites with like neighbours, and to about 0.03 electron. A positive imbalance makes Vzz more positive, but uneven p orbitals, which aren't counted, often outweigh it.", "The gradient at Au1, Au2 and Au3 is less sure than the known error says. Those of linear gold(I) were 11 to 38% too small, and those of square-planar gold(III) up to 1.9 mm/s off, most of all where the measured one is near zero.", "At Sc1, Sc2 and Zn, a coarser mesh of k-points may change the gradient by up to a quarter, or by 0.04 × 10²¹ V/m² where it is small."]}, "run_times": {"this_property": ["r²SCAN single point with electric field gradients (10 atoms, 2,166 k-points): 2.2 min on 4 vCPUs (Intel Xeon).", "r²SCAN single point with electric field gradients on a coarser k-mesh as a check (10 atoms, 1,024 k-points): 83 s on 4 vCPUs (Intel Xeon).", "r²SCAN single point (10 atoms, 484 k-points): 27 s on 4 vCPUs (AMD EPYC).", "Together these used 16 vCPU-minutes."]}}